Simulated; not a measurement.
{"formula": "Na3PbIn3Br8", "space_group": "R-3m", "property": "refractive index and optical absorption", "method": {"name": "r²SCAN with spin–orbit coupling, by independent particles, with the shift that would give HSE06's gap without the coupling, and without excitons, local fields or phonons", "program": "dft", "known_error": "In our tests it missed 15 measured gaps of compounds of Tl, Pb or Bi by 0.4 eV on average, mostly too low, and eight refractive indices were 4% too high."}, "notes": ["Each transition is smeared by 0.1 eV, which limits how well an onset is placed.", "In our tests on five halides of Tl or Pb, HSE06's gap with the coupling was 0.4 to 1.0 eV narrower than the measured one.", "The remaining notes are on the crystal's structure and ground state.", "Without spin–orbit coupling, the gap in r²SCAN+rVV10 of a halide of Tl or Pb is typically about 10% too narrow."], "values": {"refractive_index_at_long_wavelengths": 2.06, "electronic_permittivity": 4.23, "refractive_index_at_589_nm": 2.16, "refractive_index_at_589_nm_by_polarisation": {"across c": 2.15, "along c": 2.19}, "birefringence_at_long_wavelengths": 0.044, "birefringence_at_589_nm": 0.046, "abbe_number": 13, "onset_of_direct_absorption_at_1_per_μm_eV": 3.34, "onset_above_band_gap_eV": 0.53, "onset_of_direct_absorption_at_10_per_μm_eV": 3.86, "direct_absorption_at_589_nm_per_μm": 0, "efficiency_of_an_ideal_solar_cell_0.5_μm_thick_by_direct_absorption_percent": 1.7}, "structure": {"cell": {"a": 8.569, "c": 22.84}, "sites": [["Na", "9d", 0.5, 0, 0.5], ["Pb", "3b", 0, 0, 0.5], ["In", "9e", 0.5, 0, 0], ["Br", "6c", 0, 0, 0.2383], ["Br", "18h", 0.1629, 0.8371, 0.0933]], "relaxed_in": "r²SCAN+rVV10", "starting_structure": "a calculated one from the Alexandria database"}, "ground_state": {"method": "r²SCAN+rVV10", "program": "dft", "energy_above_hull_meV_per_atom": 53, "magnetic_order": "none"}, "notes_on_the_results": {"notes": ["Every transition is moved up by 0.46 eV, which without the coupling would make the least direct gap 3.58 eV, as in HSE06. The coupling narrows r²SCAN's least direct gap by 0.38 eV, to 2.75 eV, which the shift makes 3.20 eV. It narrows r²SCAN's band gap by 0.09 eV, and the same change turns the 2.90 eV in HSE06 into 2.81 eV.", "The polarisations' onsets lie close together: their spread, from where one reaches 1 per μm to where all do, is 0.03 eV.", "Up to 10 eV, the mean ε₂, smoothed by 0.1 eV, has peaks of 4.0 at 4.1 eV, 7.1 at 5.7 eV and 4.2 at 7.0 eV.", "Sunlight (AM1.5G) offers 3.0 mA/cm² above the band gap of 2.81 eV, of which a film 500 nm thick on a mirror, with no reflection at its front, absorbs 0.7 by direct transitions. With only the radiative loss of a perfect absorber with that gap, a film's efficiency would be 1.7%. With so indirect a gap a real film also absorbs with a phonon's help, as silicon does, and could be far more efficient.", "Without the coupling, by the same functional and shift, absorption would reach 1 per μm at 3.66 eV, which is 0.76 eV above its band gap of 2.90 eV; the index at 589 nm would be 2.14; the Abbe number would be 14.4; a film's efficiency would be 0.6%."]}, "run_times": {"this_property": ["r²SCAN single point, 2 runs (15 atoms): 7 s (25 k-points) and 12 s (108 k-points) on 4 vCPUs (Intel Xeon).", "r²SCAN single point with band energies (15 atoms, 25 k-points, bands at 36 k-points): 7 s on 16 vCPUs (Intel Xeon).", "r²SCAN single point with band energies, 2 runs (15 atoms, 25 k-points): 21 s (bands at 11 k-points) and 33 s (bands at 24 k-points) on 4 vCPUs (Intel Xeon).", "HSE06 single point with band energies (15 atoms, 25 k-points, bands at 4 k-points): 36 s on 16 vCPUs (Intel Xeon).", "r²SCAN+SOC single point with band energies (15 atoms, 25 k-points, with a search for the band edges over many further k-points): 26 s on 16 vCPUs (Intel Xeon).", "r²SCAN+SOC single point with independent-particle optics (15 atoms, 4×4×4 k-mesh, 12×12×12 k-mesh for the optics, 304 bands): 20 min on 16 vCPUs (Intel Xeon).", "r²SCAN single point with independent-particle optics (15 atoms, 4×4×4 k-mesh, 12×12×12 k-mesh for the optics, 152 bands): 1.8 min on 16 vCPUs (Intel Xeon).", "r²SCAN single point with independent-particle optics (15 atoms, 50 k-points, 152 bands, k·p interpolation between the k-points): 2.8 min on 4 vCPUs (Intel Xeon).", "Together these used 6.4 vCPU-hours."]}}